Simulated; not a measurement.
{"formula": "La2HfO5", "space_group": "C2/c", "property": "Seebeck coefficient against doping and temperature", "of": {"carriers": "holes"}, "method": {"name": "Boltzmann equation at a constant relaxation time, on r²SCAN's bands with spin–orbit coupling", "program": "The DFT code and BoltzTraP2 26.3.1", "known_error": "In our only tests with gaps over 1 eV in r²SCAN, on three oxides and TiCoSb, whose gaps reach 2.2 eV, it fell short of all 14 measured coefficients, typically by a third."}, "notes": ["BoltzTraP2 interpolated the bands from 166 k-points that symmetry leaves distinct, and misses further points near the edges by about 2 meV.", "Each mass is that of one parabolic band with as many holes and the same conductivity or Seebeck coefficient.", "The values without an axis are for grains of all orientations side by side. In so low a symmetry the axes are the conductivity's principal ones, which are found anew at each doping and temperature.", "While one sign of carrier conducts, the coefficient depends on how the relaxation time changes with energy, and not on its length. The second set of values has scattering in proportion to the density of states, which in doped crystals missed measurements by more, nearly always falling short, and sometimes had the wrong sign.", "Doping only moves the Fermi level in the static crystal's bands, which is crude at 10²¹ per cm³. Phonon drag and polarons are left out, and whether the crystal can be so doped or so heated isn't calculated.", "The remaining notes are on the crystal's structure and ground state.", "The gap in r²SCAN is typically 20 to 30% too narrow, by our tests."], "caution": "Some of these results are doubtful; see the notes after them.", "structure": {"cell": {"a": 11.718, "b": 5.624, "c": 7.889, "beta": 110.5}, "sites": [["La", "8f", 0.1712, 0.4739, 0.3325], ["Hf", "4a", 0, 0, 0], ["O", "4e", 0, 0.1319, 0.25], ["O", "8f", 0.1367, 0.2475, 0.0347], ["O", "8f", 0.1473, 0.2409, 0.6031]], "relaxed_in": "r²SCAN", "starting_structure": "a calculated one from the Alexandria database"}, "values": {"net_doping_per_cm3": [1e+18, 1e+19, 1e+20, 1e+21], "seebeck_coefficient_microvolt_per_K": {"300 K": [723, 524, 327, 139], "600 K": [789, 590, 392, 196], "900 K": [827, 628, 430, 233]}, "seebeck_coefficient_with_scattering_by_density_of_states_microvolt_per_K": {"300 K": [669, 470, 275, 97], "600 K": [750, 552, 354, 161], "900 K": [794, 596, 398, 202]}, "seebeck_coefficient_by_axis_microvolt_per_K": {"best conducting": {"300 K": [706, 508, 310, 117], "600 K": [764, 566, 368, 169], "900 K": [800, 602, 404, 205]}, "second": {"300 K": [765, 567, 369, 178], "600 K": [824, 626, 428, 229], "900 K": [854, 656, 457, 258]}, "third": {"300 K": [725, 527, 331, 148], "600 K": [796, 598, 400, 204], "900 K": [844, 646, 448, 252]}}, "conductivity_over_relaxation_time_1e18_per_ohm_m_s": {"300 K": [0.0098, 0.098, 0.96, 8.5], "600 K": [0.0067, 0.067, 0.66, 6.0], "900 K": [0.0049, 0.049, 0.49, 4.5]}, "conductivity_over_relaxation_time_by_axis_1e18_per_ohm_m_s": {"best conducting": {"300 K": [0.019, 0.19, 1.9, 15], "600 K": [0.011, 0.11, 1.1, 9.5], "900 K": [0.0072, 0.072, 0.71, 6.4]}, "second": {"300 K": [0.0076, 0.076, 0.77, 8.1], "600 K": [0.0072, 0.072, 0.72, 7.1], "900 K": [0.0061, 0.061, 0.61, 5.9]}, "third": {"300 K": [0.0024, 0.024, 0.23, 2.1], "600 K": [0.0017, 0.017, 0.17, 1.6], "900 K": [0.0013, 0.013, 0.13, 1.2]}}, "fermi_level_below_the_valence_band_top_eV": {"300 K": [-0.16, -0.1, -0.04, 0.04], "600 K": [-0.37, -0.26, -0.14, -0.01], "900 K": [-0.61, -0.43, -0.25, -0.07]}, "conductivity_mass_in_electron_masses": {"300 K": [2.9, 2.9, 2.9, 3.3], "600 K": [4.2, 4.2, 4.2, 4.7], "900 K": [5.8, 5.8, 5.8, 6.2]}, "seebeck_mass_in_electron_masses": {"300 K": [5.9, 5.9, 5.9, 5.5], "600 K": [4.9, 4.9, 4.9, 4.6], "900 K": [4.4, 4.4, 4.4, 4.2]}, "highest_power_factor_over_relaxation_time_1e10_W_per_m_K2_s": {"300 K": 17, "600 K": 23, "900 K": 25}, "doping_at_that_power_factor_per_cm3": {"300 K": 6e+20, "600 K": 1e+21, "900 K": 1e+21}, "seebeck_coefficient_at_that_power_factor_microvolt_per_K": {"300 K": 175, "600 K": 196, "900 K": 233}, "gap_of_these_bands_eV": 3.8}, "ground_state": {"method": "r²SCAN", "program": "dft", "energy_above_hull_meV_per_atom": 49, "magnetic_order": "none"}, "notes_on_the_results": {"notes": ["The bands have a gap of 3.80 eV, against a gap of 3.80 eV without spin–orbit coupling. r²SCAN puts empty f bands too low and filled ones too high, so these results would be unreliable if the narrow f bands of La lay near a band edge, which this calculation doesn't tell.", "Within 0.3 eV of their top, the valence bands have maxima at a point near k = (0.25, 0, 0.31) (2 valleys), at the zone-boundary point k = (1, 0, −0.5) (one valley, 0.06 eV lower), at the zone-boundary point k = (1, 0, 0) (one valley, 0.10 eV lower), at the zone-boundary point k = (1, 0, 0) (one valley, 0.21 eV lower) and further off at other points. Here k is in the reciprocal axes of the conventional cell. Valleys with a barrier of under 15 meV between them count as one.", "The highest power factor is sought among the dopings of 10¹⁷ to 10²¹ per cm³ that give the coefficient the carriers' own sign, and leave the Fermi level within 0.5 eV of the gap. At 600 and 900 K it is still rising at one of those limits.", "The remaining notes are on the crystal's structure and ground state.", "Another structure of this formula, one from the Materials Project in space group Pnma, lies 22 meV per atom below the crystal."]}, "run_times": {"this_property": ["r²SCAN+SOC single point with band energies, 2 runs (16 atoms, 45 k-points): 24 s (bands at 58 k-points) and 63 s (bands at 144 k-points) on 16 vCPUs (AMD EPYC).", "BoltzTraP2, band interpolation and Boltzmann transport (16 atoms, 16 bands, 166 irreducible k-points): 6 s on 4 vCPUs (Intel Xeon).", "BoltzTraP2, band interpolation and search for valleys (16 atoms, 16 bands, 166 irreducible k-points): 3 s on 4 vCPUs (Intel Xeon).", "Together these used 24 vCPU-minutes."]}}